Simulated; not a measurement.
{"fragment": "CH3CH2OH", "formula": "C2H6O", "covered_by": "acac*, 4 in the cell, or 2.5 a nm²", "abbreviations": {"acac": "acetylacetonate, C5H7O2"}, "face": "Ru(0001)", "about": "Part of a network of reactions for the thermal atomic layer deposition of Ru on itself. The slab was cut from the crystal at rev-vdW-DF2's lattice (a = 2.711, c = 4.276 Å), and is 6.4 Å thick, with its lowest 50% of atoms held. In rev-vdW-DF2's tests of this slab with Cl, CO and an adatom, a finer k-mesh than the energies' moved an energy of adsorption by up to 0.01 eV (0.5%), a wider cell (where the site was the same) by 0.01 eV (0.6%), and more held layers by 0.07 eV (3.3%), where the percentages are of those energies' mean size.", "method": "Plane-wave PAW DFT in our DFT code. rev-vdW-DF2 made the structures and vibrations, from starts that learned potentials proposed, and r²SCAN+rVV10, optB88-vdW and RPBE are single points on those structures. optB88-vdW is close kin to rev-vdW-DF2, so their agreement shows little. RPBE has no dispersion, so it binds large fragments too weakly, to the slab and to each other. A star marks what is adsorbed. Energies are electronic, with no zero-point energy unless they say so. PET-MAD ran with D3 dispersion. The slab is Ru100, with its lowest 50 atoms held, in a cell of 1.59 nm² by 25 Å, with a dipole correction. Its k-mesh is 2×2 shifted for structures and 3×3 shifted for energies, which are extrapolated from a Gaussian smearing of 0.2 eV. Each energy had a search for lower electronic states. rev-vdW-DF2's also tested for a magnet, and the other methods have spin only where it found one. In a bond or a structure the slab's atoms are marked (s) and the layer's (l), and z is from the slab's highest atom under the layer alone. Atoms count as bonded within 1.22 times the sum of their covalent radii plus 0.1 Å, and hollows of different stacking aren't told apart. Wavenumbers are with the slab held still, so by the reduced mass the stretch of a bond to one of its atoms is too low, by up to about half where that atom is much the lighter. The layer is held still too, so the stretch of a heavy atom's bond to one of its light atoms can be several times too low. The layer's copies are spectators, and whatever the equation names is added to them. Every structure has that same count, which stay whole on the slab but are arranged anew, and its energy is taken against the layer alone, as its own search arranged it, which needn't be the lowest way. What is added can squeeze the spectators into the rest of a small cell, which can cost more than on a wide face at this coverage. Only a metal atom that is added, bare or in a complex, may bond to spectators, and not if one of its ligands is their like. Any other bond to one counts as another species, and so as another step. Whether such a layer would form, or last at a process's temperature, isn't tested here.", "the_layer_alone_in_rev-vdW-DF2": {"copies_by_their_bonds": {"C to 1 Ru (×2); O to 1 Ru (×2)": 2, "C to 1 Ru (×3); O to 1 Ru; O to 2 Ru": 1, "C to 1 Ru; H to 1 Ru (×2); O to 1 Ru (×2)": 1}}, "known_errors": ["Against 9 binding energies of H, O and small molecules on Ru, Rh and Ir, derived from measurements, the mean absolute error was 0.33 eV (29% of the mean size) in rev-vdW-DF2, 0.49 (43%) in r²SCAN+rVV10, 0.33 (29%) in optB88-vdW and 0.29 (25%) in RPBE. In rev-vdW-DF2, all of them were too strong. RPBE's error is mostly that of NH₃ and two alkanes, which it binds too weakly or not at all. In rev-vdW-DF2, 7 differences between them of over 0.2 eV (0.61 on average) were 25% off, and 100% had the right sign. So rev-vdW-DF2 missed our pass mark (0.2 eV and 25%, with differences under 50% off and 85% right in sign). Trends between faces are barely tested. No measured case had a halogen, a precursor or a large ligand, or was on Mo or a compound.", "That check is of clean faces. Among spectators only two values were checked, water's binding among O on Ru and CO's barrier to burning among O on Rh (with 0.44 of a layer, against the measured 0.5), and the mean absolute error was 0.18 eV (20% of the mean size) in rev-vdW-DF2, 0.33 (37%) in r²SCAN+rVV10, 0.18 (21%) in optB88-vdW and 0.27 (30%) in RPBE. These are too few for a pass.", "A lower arrangement may exist. A fragment that is no step's reactant has seldom had such a start.", "Of 161 random states and tops on covered faces, a search twice as long from another seed found one lower by over 0.1 eV for 29 (18%), by 1.12 eV at most, and only a higher one for 25. It found one for 1 of the 2 that had none.", "In 14 random cases with no spin in the narrower cells, VASP's r²SCAN+rVV10 gave the saddles' heights over their two ends within 0.008 eV of this program's on average (1.0% of their mean size), and 0.04 eV at worst."], "search": "The learned potential PET-MAD relaxed 73 starts, and then 32 changes to the lowest. Another learned potential relaxed the lowest again. DFT relaxed 3 of the proposed structures.", "reaction": "CH3CH2OH(g) → CH3CH2OH*", "its_energy_eV": {"covered": {"rev-vdW-DF2": -0.88, "r²SCAN+rVV10": -1.07, "optB88-vdW": -1.04, "RPBE": 0.34, "range": "1.41 eV, 169% of their mean size (0.19 eV without RPBE)", "signs": "differ, but only by RPBE's"}, "clean": {"rev-vdW-DF2": -0.83, "r²SCAN+rVV10": -1.02, "optB88-vdW": -0.88, "RPBE": -0.03}}, "rise_from_the_clean_face_eV": {"rev-vdW-DF2": -0.05, "r²SCAN+rVV10": -0.05, "optB88-vdW": -0.16, "RPBE": 0.36, "range": "0.52 eV, 335% of their mean size (0.11 eV without RPBE)", "signs": "differ, but only by RPBE's"}, "in_rev-vdW-DF2": {"bonded": "O to 1 Ru", "bonded_on_the_clean_face": "O to 1 Ru", "bonds_to_the_slab_Å": {"O8–Ru(s)": [2.23]}, "own_bonds_Å": {"C1–H2": 1.1, "C1–H3": 1.11, "C1–H4": 1.1, "C1–C5": 1.5, "C5–H6": 1.12, "C5–H7": 1.1, "C5–O8": 1.45, "O8–H9": 1.0}, "bader_charge_e": 0.1, "bader_charges_e": {"C1": 0.04, "H2": 0.02, "H3": -0.01, "H4": 0.02, "C5": 0.47, "H6": -0.01, "H7": 0.01, "O8": -1.05, "H9": 0.61}, "work_function_eV": {"the_layer_alone": 3.63, "with_it": 3.29}, "wavenumbers_cm-1": "108 121 143 179 213 246 314 427 740 849 857 1029 1049 1098 1229 1284 1347 1369 1391 1409 1419 2692 2790 2929 2984 3040 3120", "to_the_nearest_spectators_Å": ["H9–O(l) 1.71", "H6–H(l) 2.17", "H3–O(l) 2.73"], "structure_Å": "C1 0.00 0.00 3.03; H2 -0.65 0.62 3.66; H3 -0.57 -0.18 2.10; H4 0.18 -0.98 3.50; C5 1.32 0.67 2.76; H6 1.96 0.03 2.11; H7 1.88 0.86 3.69; O8 1.12 1.95 2.11; H9 2.02 2.39 2.15; Ru(s) 0.89 1.96 -0.11; O(l) 3.71 2.29 1.91; H(l) 2.93 -1.72 2.96; O(l) -3.25 -0.70 1.88"}, "notes": ["Some of the clean face's values are from a cell of another width."], "run_times": ["a search for a fragment's layers with the learned potential PET-MAD (226 atoms): 8,138 s on 16 vCPUs (AMD EPYC).", "anneals by molecular dynamics, and relaxations with a learned potential, and not DFT (156 atoms): 108 s on one shared H100.", "relaxations with a learned potential, and not DFT, 2 runs (156 to 165 atoms): 2 to 3 s each on one shared H100.", "rev-vdW-DF2 relaxation of a slab in our DFT code, 7 runs (156 to 165 atoms): 301 to 1,219 s each on 16 vCPUs (AMD EPYC, Intel Xeon).", "a run of our DFT code that needed more memory (156 atoms): 382 s on 16 vCPUs (AMD EPYC).", "rev-vdW-DF2 single point on a slab in our DFT code, with a search for lower electronic states (156 atoms): 546 s on 32 vCPUs (AMD EPYC).", "a search for a fragment's poses with the learned potential PET-MAD (109 atoms): 677 s on 16 vCPUs (AMD EPYC).", "a search for a fragment's poses among spectators with the learned potential PET-MAD (165 atoms): 1,436 s on 16 vCPUs (AMD EPYC).", "rev-vdW-DF2 single point on a slab in our DFT code, with a search for lower electronic states, 3 runs (156 to 165 atoms): 96 to 1,981 s each on 16 vCPUs (AMD EPYC, Intel Xeon).", "r²SCAN+rVV10 single point on a slab in our DFT code, with a search for lower electronic states, 2 runs (156 to 165 atoms): 575 to 791 s each on 16 vCPUs (AMD EPYC, Intel Xeon).", "optB88-vdW single point on a slab in our DFT code, with a search for lower electronic states, 2 runs (156 to 165 atoms): 141 to 174 s each on 16 vCPUs (AMD EPYC).", "RPBE single point on a slab in our DFT code, with a search for lower electronic states, 2 runs (156 to 165 atoms): 143 to 166 s each on 16 vCPUs (AMD EPYC, Intel Xeon).", "rev-vdW-DF2 force constants of an adsorbate by finite differences in our DFT code, 2 runs (165 atoms): 813 to 4,524 s each on 16 vCPUs (AMD EPYC, Intel Xeon)."]}